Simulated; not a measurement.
{"formula": "TlAgTeO3", "space_group": "Iba2", "property": "core-level shift in X-ray photoemission", "of": {"line": "Tl 4f", "reference": "thallium, in space group 194"}, "method": {"name": "r²SCAN without spin–orbit coupling, with a core electron taken out of one atom in a supercell of 72 atoms, and the valence electrons relaxed (ΔSCF). Our own script subtracts the reference crystal's result", "program": "VASP 6.6.1, with our DFT code and pydefect 0.10.1 for a charged supercell's images", "known_error": "In our tests on 16 lines of oxides with a gap, 11 shifts were 0.4 to 1.5 eV above the measured ones, by 1.1 on average, and the others, which were Ti's and those of the narrow-gap Bi₂O₂Se, were up to 0.8 below them."}, "notes": ["The hole leaves the supercell charged. The screening part includes a correction of +0.36 eV for its periodic images, with the electrons' permittivity of 5.3 to 5.5 that our DFT code gives in r²SCAN.", "Counted from the valence band's top, as the known error's measurements of such crystals are too, a shift tells as much of that top as of the atom's charge. Counted from the Fermi level, as most spectra are, the line would lie higher by up to that top's real distance from the conduction band. The top is r²SCAN's, whose error differs between kinds of state, so a small shift between two crystals with unlike tops may be the functional's.", "A positive shift is a higher binding energy than the reference's. The initial-state part is from the level's depth in the ground state, and the screening part is positive where the hole is screened less well than in the reference. Satellites, vibrations and surfaces are left out.", "The level's depth is from the crystal's own cell, and the screening part from two runs of the supercell with the same settings, with the hole and without. There the hole's atom is a species of its own, and the others may have softer PAW files.", "The reference was calculated at its measured structure.", "The remaining notes are on the crystal's structure and ground state.", "r²SCAN+rVV10 puts Cu's and Ag's filled d levels too high, so such a compound's gap is typically 0.8 to 1.5 eV too narrow, and can close.", "With spin–orbit coupling a gap in r²SCAN+rVV10 is usually too narrow, so it needn't be nearer the real one than the gap without."], "caution": "The crystal's structure or ground state is in some doubt; see the notes after the results.", "values": {"binding_energy_from_the_valence_band_top_eV": 116.99, "binding_energy_shift_eV": -0.81, "initial_state_part_eV": -2.11, "screening_part_eV": 1.3, "counted_from": "the valence band's top", "reference_counted_from": "the Fermi level"}, "structure": {"cell": {"a": 11.119, "b": 14.885, "c": 5.036}, "sites": [["Tl", "8c", 0.1172, 0.0915, 0], ["Ag", "8c", 0.1138, 0.2385, 0.4719], ["Te", "8c", 0.133, 0.3961, 0.9539], ["O", "8c", 0.1082, 0.2721, -0.0046], ["O", "8c", 0.1532, 0.3941, 0.5825], ["O", "8c", 0.2019, 0.0995, 0.536]], "relaxed_in": "r²SCAN+rVV10", "starting_structure": "a calculated one from the Materials Project"}, "ground_state": {"method": "r²SCAN+rVV10", "program": "our DFT code", "energy_above_hull_meV_per_atom": 50, "magnetic_order": "none"}, "notes_on_the_results": {"notes": ["The remaining notes are on the crystal's structure and ground state.", "The ground state's band edges weren't searched for again with spin–orbit coupling, so its gap with that may be too wide."]}, "run_times": {"this_property": ["Our DFT code, r²SCAN DFPT permittivity and Born charges with their ground state (24 atoms, 48 k-points, further k-points of its own for the field's response): 47 s on 16 vCPUs (AMD EPYC).", "pydefect, image-charge correction: 2 s on 4 vCPUs (AMD EPYC).", "Its runs, timed or not, include those on its reference."]}}